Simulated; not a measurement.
{"formula": "Sc3Mg2In", "space_group": "P-3m1", "property": "dilute substitutional solute", "of": {"solute": "V"}, "method": {"name": "r²SCAN supercell, relaxed in a fixed cell and corrected for its strain", "program": "dft", "known_error": "In pure non-magnetic metals, plain r²SCAN missed 22 measured heats of solution by 0.13 eV on average and up to 0.5, 32 changes of volume by 0.6 Å³ and up to 3.8, with transition metals' the worst, and 18 bindings with a vacancy by 0.07 eV and up to 0.2, and all three heats at saturation were 0.3 to 0.7 eV too high; no compound was checked; no magnet was checked in this functional."}, "notes": ["One atom of V took the place of one of In or Mg or Sc in an antiferromagnetic supercell of 48 atoms that repeats every 10.0 Å, and the atoms were relaxed in the fixed cell. Each of four unlike sites was calculated.", "An element's sites are numbered in the order in which the structure lists them."], "caution": "The crystal's structure or ground state is in some doubt; see the notes after the results.", "values": {"heat_of_solution_from_its_element_eV": null, "heat_of_solution_at_saturation_eV": null, "change_of_volume_Å3_per_solute_atom": null}, "structure": {"cell": {"a": 5.041, "c": 6.185}, "sites": [["Sc", "1a", 0, 0, 0], ["Sc", "2d", "1/3", "2/3", 0.3343], ["Mg", "2d", "1/3", "2/3", 0.8443], ["In", "1b", 0, 0, 0.5]], "relaxed_in": "r²SCAN", "starting_structure": "a guess, made by putting other elements into another crystal's structure, and relaxing or resizing it with learned potentials"}, "ground_state": {"method": "r²SCAN", "program": "dft", "energy_above_hull_meV_per_atom": 6, "magnetic_order": "antiferromagnetic", "kind_of_order_is_decided_in_this_method": false}, "notes_on_the_results": {"notes": ["With the V on Sc2, a check fails. It changes the moments of atoms over 5.0 Å away by up to 0.4 μB, so the supercell has left the crystal's magnetic state. So the numbers below are only as calculated, and none counts as a value.", "Its heat of solution on In is 0.06 eV, counted from bcc V (space group Im-3m). That is for the growth of the host that favours the solute most, with a chemical potential, counted from the element at 0 K, of −1.24 eV for In, in equilibrium with solid Sc₃In from the Materials Project and solid Sc₂In from the Materials Project. The heat would be 0.17 eV on Mg, 0.90 eV on Sc1 and 0.91 eV on Sc2, in the growth that favours each. None of the compounds of V that were calculated would form first in that growth, so the heat at saturation is the same. The higher the heat at saturation, the less dissolves.", "With the V on In, relaxing moves the nearest atoms: 8 Sc by 0.10 Å inwards; 6 Mg by 0.03 Å inwards. The V ends 0.02 Å off the site, and as nearest neighbours has 8 Sc at 2.98 to 3.01 Å and 6 Mg at 3.55 to 3.63 Å. By the cell's stress and the host's bulk modulus, each atom of V would shrink the crystal by 4.3 Å³, or 19% of a mean atom's volume. The V has a moment of 2.58 μB. A real solute's may fluctuate or be screened, which this calculation can't show, and its size and heat depend on it. The cell has a net moment of 3.00 μB, along the solute's.", "On Mg the V would change the volume by −6.9 Å³, has a moment of 2.65 μB, and has 8 Sc at 3.00 to 3.03 Å, 2 In at 3.52 Å and 3 Mg at 3.54 to 3.57 Å. On Sc1 it would change the volume by −8.1 Å³, has a moment of 2.86 μB, and has 6 Mg at 2.99 Å, 2 In at 3.05 Å and 6 Sc at 3.55 to 3.62 Å.", "No site between the atoms was calculated. Each cell was relaxed again after the V had been pushed 0.3 Å off its place, so that no symmetry could hold it. That gained no more than 0.02 eV. A lower form may still have been missed. Zero-point motion and the entropy of vibrations are left out.", "The remaining notes are on the crystal's structure and ground state.", "Learned potentials relaxed some other structures of this formula and put them higher, and DFT didn't calculate them, so one may still be lower.", "The magnetic order is undecided, since the lowest states are too close to rank with confidence. DFT often gives a metal weak moments that the real one lacks, so this one's may not be real.", "In its magnetic order, a distortion strains the crystal by up to 1.1%, which is averaged out in the structure that is given."]}, "run_times": {"this_property": ["Choice of a supercell: 2 s on 16 vCPUs (AMD EPYC).", "r²SCAN single point, 15 runs (spin-polarised): from 29 s (12 atoms, 576 k-points) to 20 min (48 atoms, 144 k-points) on 16 vCPUs (Intel Xeon), summing to 70 min.", "r²SCAN relaxation in a fixed cell, 12 runs (48 atoms, 18 k-points, spin-polarised): from 93 s (4 steps) to 9.8 min (5 steps) on 16 vCPUs (Intel Xeon), summing to 50 min.", "Together these used 32 vCPU-hours.", "Its runs, timed or not, include those on the perfect crystal, but not any shared ones behind its elements' energies and its competing phases."]}}